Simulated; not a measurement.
{"formula": "MgAgIn", "space_group": "P-6m2", "property": "relaxed structure and formation energy", "method": {"name": "r²SCAN", "program": "dft", "known_error": "On alloys and other crystals with few anions or none in our tests, it missed measured formation enthalpies by 0.05 eV per atom and volumes by 1.5% on average. Its competing phases and elements may have used any of our builds. Put on one zero, their energies agreed within 0.13 meV per atom in nine of ten, but about one magnetic run in fifty ended in another state."}, "notes": ["The hull is built from a list of measured and predicted phases of these elements, in the same method. Most of those were relaxed by a learned potential and then loosely by DFT, which in a few left the potential's cell as it was.", "In our tests the cohesive energies of 22 transition metals missed by 0.4 eV per atom on average, and a compound carries its elements' errors in proportion.", "The states at the Fermi level are averaged over about 0.1 eV.", "The formation energy is relative to hcp Mg, fcc Ag and tetragonal In."], "values": {"formation_energy_eV_per_atom": -0.104, "energy_above_hull_meV_per_atom": 54, "cohesive_energy_eV_per_atom": 2.43, "band_gap_eV": 0.0, "states_at_fermi_level_per_eV_per_atom": 0.28, "unenhanced_sommerfeld_coefficient_mJ_per_K2_per_mol_of_atoms": 0.66, "density_g_per_cm3": 6.57, "volume_Å3_per_atom": 20.81, "magnetic_order": "none", "dimensions_of_bonding": 3, "is_polar": false, "nearest_neighbours_Å": {"Ag–In": 2.74, "Mg–Ag": 3.17}, "neighbours": {"Mg": "6 Ag at 3.17 Å, 6 In at 3.17 Å and 2 Mg at 3.19 Å", "Ag": "3 In at 2.74 Å, 6 Mg at 3.17 Å and 2 Ag at 3.19 Å", "In": "3 Ag at 2.74 Å, 6 Mg at 3.17 Å and 2 In at 3.19 Å"}, "lowest_mixture_of_other_formulas": [{"formula": "Mg5Ag6In", "space_group": "Immm", "share_of_atoms": 0.429, "formation_energy_eV_per_atom": -0.198, "structure_is_from": "Alexandria"}, {"formula": "Mg2In5", "space_group": "P4/mbm", "share_of_atoms": 0.333, "formation_energy_eV_per_atom": -0.096, "structure_is_by_analogy": true}, {"formula": "MgAg2In", "space_group": "Fm-3m", "share_of_atoms": 0.238, "formation_energy_eV_per_atom": -0.159, "structure_is_from": "the Materials Project"}], "energy_above_that_mixture_meV_per_atom": 51}, "structure": {"cell": {"a": 4.754, "c": 3.188}, "sites": [["Mg", "1a", 0, 0, 0], ["Ag", "1d", "1/3", "2/3", 0.5], ["In", "1f", "2/3", "1/3", 0.5]], "relaxed_in": "r²SCAN", "before_relaxation": {"source": "a guess, made by putting other elements into a known structure and scaling its cell", "space_group": "P-6m2", "cell": {"a": 4.611, "c": 3.36}, "sites": [["Mg", "1a", 0, 0, 0], ["Ag", "1d", "1/3", "2/3", 0.5], ["In", "1f", "2/3", "1/3", 0.5]]}}, "notes_on_the_results": {"notes": ["DFT reaches this structure both by itself and after a learned potential has taken the relaxation's first steps. No distortion of lower symmetry was looked for, except any that an order of spins or orbitals brings, so the crystal may be unstable against one.", "The crystal lies 54 meV per atom above another structure of this formula, one from Alexandria in space group P-62m. That structure has a formation energy of −0.159 eV per atom and 20.3 Å³ per atom, and is listed with 9 atoms in its primitive cell. On its own mesh of k-points, that structure's gap is zero in r²SCAN.", "No lower state came from starting with parallel spins."]}, "run_times": {"relaxation_and_ground_state": ["The learned potential PET-MAD, first guess at the structure, which DFT may not use (3 atoms): 10 s on 4 vCPUs (AMD EPYC).", "r²SCAN single point, 5 runs (3 atoms): from 7 s (175 k-points, spin-polarised) to 21 s (704 k-points, spin-polarised, light settings) on 4 vCPUs (Intel Xeon), summing to 59 s.", "r²SCAN relaxation, 2 runs (3 atoms): 9 s (288 k-points, 4 steps) and 11 s (768 k-points, 5 steps) on 4 vCPUs (Intel Xeon).", "r²SCAN relaxation (3 atoms, 4,116 k-points, 5 steps): 22 s on 16 vCPUs (Intel Xeon).", "r²SCAN single point with band energies (3 atoms, 768 k-points, bands at 282 k-points): 12 s on 4 vCPUs (Intel Xeon).", "Together these used 13 vCPU-minutes."]}}